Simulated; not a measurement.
{"formula": "Sr2Ca6RhAg", "space_group": "Fm-3m", "property": "optical response and colour of a metal", "method": {"name": "r²SCAN", "program": "dft", "known_error": "In our tests on 21 metals, its reflectance near 633 nm missed the measured one by 4 percentage points in the median, but by 19 to 28 in copper, TiN and AuAl₂, and in an earlier test by 38 in VN."}, "notes": ["The spectrum is that of independent particles, without local fields or spin–orbit coupling. The free electrons' damping isn't calculated, but taken as 0.1 eV. The transitions between bands are smeared by 0.1 eV, and their lifetimes, which would smooth peaks and dips, are left out.", "A reflectance is a flat surface's at normal incidence, and the colour is that of its mirror reflection in daylight. They and ε are means over polarisations. The film is free-standing and has that mean ε, and the sunlight is AM1.5G. The sphere is far smaller than the wavelength, and a value for a range is a mean over photon energy.", "These are the figures of the magnetic order that is given, and can change much with that order. The plasma energy and colour can be far off if the moments are false.", "The lowest plasmon is taken as the first energy at which ε₁ rises through zero with an ε₂ under 2, or under 5 if that zero is sharp. The strongest peak of energy loss can lie far higher."], "caution": "The crystal's structure or ground state is in some doubt; see the notes after the results.", "values": {"unscreened_plasma_energy_of_free_electrons_eV": 3.21, "lowest_plasmon_eV": 4.48, "interband_onset_eV": null, "width_of_clear_window_above_plasmon_eV": 0.0, "reflectance_percent": {"450 nm": 50, "550 nm": 59, "633 nm": 59, "650 nm": 61}, "permittivity_at_633_nm": {"ε1": -6.0, "ε2": 7.5}, "interband_ε2": {"0.5 eV": 38, "0.75 eV": 28, "1 eV": 28, "1.25 eV": 22, "1.5 eV": 12, "2 eV": 7.4, "3 eV": 3.6, "5 eV": 2.5}, "plasmonic_quality_−ε1/ε2_at_633_nm": 0.8, "colour_CIELAB": {"L*": 81, "a*": -3, "b*": 8, "C*": 8}, "sunlight_absorbed_by_an_opaque_piece_percent": 37, "daylight_through_a_10_nm_film_percent": 51, "absorption_of_a_small_sphere_in_water_um2_per_um3": {"400 to 700 nm": 51, "700 to 1350 nm": 7.4}, "mean_interband_ε2_from_800_to_2500_nm": 25}, "structure": {"cell": {"a": 11.595}, "sites": [["Sr", "8c", 0.25, 0.25, 0.25], ["Ca", "24e", 0.2396, 0, 0], ["Rh", "4a", 0, 0, 0], ["Ag", "4b", 0.5, 0.5, 0.5]], "relaxed_in": "r²SCAN", "starting_structure": "a calculated one from the Alexandria database"}, "ground_state": {"method": "r²SCAN", "program": "dft", "energy_above_hull_meV_per_atom": 24, "magnetic_order": "ferromagnetic", "kind_of_order_is_decided_in_this_method": false}, "notes_on_the_results": {"notes": ["With the transitions between bands, the lowest plasmon lies at 4.48 eV, where the mean ε₁ rises through zero and ε₂, with the free electrons' part, is 1.3.", "Up to 8 eV, the mean ε₂ of the transitions between bands has local peaks of 2.7 at 5.6 eV and 2.3 at 6.8 eV. It is already over 1 at 0.3 eV, the lowest energy that is looked at, so no onset is given. It is over 1 at the plasmon, so no clear window, in which it would stay under 1, opens there.", "Between 0.5 and 5 eV, a small sphere of it in water absorbs with its most prominent peak at 3.74 eV, where its cross-section for each volume is 113 μm² per μm³ and ε is −1.8 + 2.3i. The sphere's plasmon needs ε₁ near −3.5 and a small ε₂.", "The remaining notes are on the crystal's structure and ground state.", "The magnetic order is undecided, since no order with opposed spins was tried. DFT often gives a metal weak moments that the real one lacks, so this one's may not be real."]}, "run_times": {"this_property": ["r²SCAN single point with independent-particle optics (10 atoms, 6×6×6 k-mesh, 209 bands, k·p interpolation between the k-points, spin-polarised): 2.5 min on 4 vCPUs (AMD EPYC)."]}}